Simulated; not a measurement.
{"formula": "Ce4O3Cl4", "space_group": "Pmm2", "property": "electric field gradients and quadrupole couplings", "method": {"name": "r²SCAN+U (U = 1 eV on Ce)", "program": "dft", "known_error": "In our tests on 74 crystals, none a known magnet or with a U, 83 quadrupole couplings lay typically 10% from the measured ones, but small ones can be far off, and in four salts with nearly degenerate d orbitals Fe's Mössbauer splittings were mostly 1.6 to 3 times too large."}, "notes": ["The gradients are for atoms at rest. Vzz is the tensor's principal value of largest size. A coupling is the size of eQVzz/h, for the isotope's tabulated quadrupole moment Q (Stone, IAEA, INDC(NDS)-0833, 2021). A site's number counts its element's sites in the structure's order.", "Spin–orbit coupling is left out, which can move the gradients at and beside Ce. In our tests it moved some heavy elements' by next to nothing, and Bi's in Bi₂Se₃ by over half.", "The gradients are those of the magnetic state, whose order, uneven filling of the orbitals or slight distortion can give a site a gradient or an asymmetry that the structure's symmetry forbids. Where it makes a site's atoms differ, the largest is given. An NQR line leaves out the hyperfine field of that order, which would split it.", "The remaining notes are on the crystal's structure and ground state.", "In our tests on UO₂, CeO₂ and CeF₃, the gap in r²SCAN+U was about 1 to 3 eV too narrow (against the measured gaps in Chen and Kaltsoyannis, J. Phys. Chem. C 126, 11426, 2022; Lukens et al., Chemical Science, 2023; and Itoh et al., Journal of Luminescence, 2009).", "r²SCAN+U can choose the wrong magnetic order, or give one to a crystal that really has none."], "caution": "Some of these results are doubtful; see the notes after them.", "values": {"sites": {"Ce1": {"Vzz_1e21_V_per_m2": null}, "Ce2": {"Vzz_1e21_V_per_m2": null}, "Ce3": {"Vzz_1e21_V_per_m2": null}, "O1": {"Vzz_1e21_V_per_m2": -0.31, "asymmetry": 0.75, "isotope": "17O", "quadrupole_coupling_size_MHz": 0.194, "highest_NQR_line_MHz": 0.054}, "O2": {"Vzz_1e21_V_per_m2": 0.33, "asymmetry": 0.34, "isotope": "17O", "quadrupole_coupling_size_MHz": 0.207, "highest_NQR_line_MHz": 0.061}, "Cl1": {"Vzz_1e21_V_per_m2": 0.51, "asymmetry": 0.96, "Vzz_axis": "along b", "isotope": "35Cl", "quadrupole_coupling_size_MHz": 1.0, "highest_NQR_line_MHz": 0.573}, "Cl2": {"Vzz_1e21_V_per_m2": -1.31, "asymmetry": 0.95, "Vzz_axis": "along c (towards a neighbouring Ce)", "isotope": "35Cl", "quadrupole_coupling_size_MHz": 2.59, "highest_NQR_line_MHz": 1.48}, "Cl3": {"Vzz_1e21_V_per_m2": -0.92, "asymmetry": 0.34, "Vzz_axis": "at 77° to its shortest bond (to Ce)", "isotope": "35Cl", "quadrupole_coupling_size_MHz": 1.81, "highest_NQR_line_MHz": 0.923}}}, "structure": {"cell": {"a": 4.034, "b": 8.075, "c": 6.943}, "sites": [["Ce", "1a", 0, 0, 0], ["Ce", "1b", 0, 0.5, 0.0142], ["Ce", "2h", 0.5, 0.2479, 0.6481], ["O", "1c", 0.5, 0, 0.8255], ["O", "2g", 0, 0.2571, 0.8274], ["Cl", "1a", 0, 0, 0.4576], ["Cl", "1b", 0, 0.5, 0.4702], ["Cl", "2h", 0.5, 0.251, 0.1919]], "relaxed_in": "r²SCAN+U (U = 1 eV on Ce)", "starting_structure": "a calculated one from the Open Quantum Materials Database"}, "ground_state": {"method": "r²SCAN+U", "program": "dft", "energy_above_hull_meV_per_atom": 0, "magnetic_order": "ferrimagnetic", "kind_of_order_is_decided_in_this_method": false}, "notes_on_the_results": {"notes": ["In 10²¹ V/m², Vzz comes out as +5.76 (asymmetry 0.03) at Ce1, −10.2 (asymmetry 0.76) at Ce2 and +9.41 (asymmetry 0.70) at Ce3. That isn't given as a value, since the f shell may be partly filled, and this calculation can't be relied on for which of its orbitals are filled.", "By Löwdin's projections, Cl1's p orbital along the axis of Vzz holds 1.82 electrons, and the two across it 1.82 each on average; Cl2's p orbital along the axis of Vzz holds 1.82 electrons, and the two across it 1.82 each on average; Cl3's p orbital along the axis of Vzz holds 1.82 electrons, and the two across it 1.82 each on average. These counts move charge from anions to cations, so they compare only between sites with like neighbours, and to about 0.03 electron. In our tests an imbalance of under 0.2 electron followed the gradient poorly.", "Where the asymmetry is near 1, Vzz's sign and axis say little.", "The remaining notes are on the crystal's structure and ground state.", "The lowest calculated mixture of competing phases rests on the fitted energy of Ce, with which that metal's compounds are usually off by 0.1 eV for each of its atoms, and seldom by over 0.3. Alloys and other metal-rich compounds of Ce are left out in r²SCAN+U, and one of them might lower the mixture.", "The magnetic order is undecided, since the lowest states are too close to rank with confidence.", "The gap depends on the order: in r²SCAN+U and on the same k-points, another state, with opposed spins and no net moment, has a gap that is 0.14 eV wider.", "The electrons with a U may settle in several states, and this is the lowest that a search found in this cell."]}, "run_times": {"this_property": ["r²SCAN+U single point with electric field gradients (11 atoms, 192 k-points, spin-polarised): 11 min on 4 vCPUs (Intel Xeon).", "r²SCAN+U single point (11 atoms, 192 k-points, spin-polarised): 9.4 min on 4 vCPUs (Intel Xeon).", "Together these used 80 vCPU-minutes."]}}